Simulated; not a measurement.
{"formula": "SrCaSn4", "space_group": "F-43m", "property": "plasma frequency and Fermi velocity", "method": {"name": "r²SCAN", "program": "The DFT code and BoltzTraP2 26.3.1", "known_error": "In our tests on 28 metals, its plasma frequencies missed the measured ones by 13% in the median and were mostly too high, most of all in the magnets Fe and FeSn, at 1.7 and 2.6 times the measured."}, "notes": ["BoltzTraP2 interpolated the bands from 14190 irreducible k-points. The sums over the Fermi surface are at 300 K, without spin–orbit coupling. The plasma frequency is Drude's, unscreened. All electrons are taken to have one mean free path λ, which isn't calculated. Correlations that make electrons heavier are left out."], "caution": "Some of these results are doubtful; see the notes after them.", "values": {"plasma_frequency_eV": 3.12, "rms_fermi_velocity_1e5_m_per_s": 7.28, "resistivity_times_mean_free_path_1e-16_ohm_m2": 41.0}, "structure": {"cell": {"a": 8.916}, "sites": [["Sr", "4a", 0, 0, 0], ["Ca", "4c", 0.25, 0.25, 0.25], ["Sn", "16e", 0.6262, 0.6262, 0.6262]], "relaxed_in": "r²SCAN", "starting_structure": "a calculated one from the Alexandria database"}, "ground_state": {"method": "r²SCAN", "program": "dft", "energy_above_hull_meV_per_atom": 175, "magnetic_order": "none"}, "notes_on_the_results": {"notes": ["On their own k-mesh, these sums have 0.21 states per eV and atom at the Fermi level.", "These figures aren't quite converged: between the two densest k-meshes that were used, the plasma frequency differs by 6%."]}, "run_times": {"this_property": ["r²SCAN single point with band energies, 6 runs (6 atoms): from 11 s (7×7×7 k-mesh, bands at 22 k-points) to 24 s (7×7×7 k-mesh, bands at 120 k-points) on 4 vCPUs (AMD EPYC), summing to 1.7 min.", "r²SCAN single point with band energies, 29 runs (6 atoms): from 11 s (8×8×8 k-mesh, bands at 286 k-points) to 57 s (7×7×7 k-mesh, bands at 2,365 k-points) on 16 vCPUs (AMD EPYC), summing to 16 min.", "BoltzTraP2, band interpolation and Boltzmann transport, 6 runs (6 atoms): from 15 s (6 bands, 56 irreducible k-points) to 69 s (8 bands, 1,903 irreducible k-points) on 4 vCPUs (AMD EPYC), summing to 2.8 min.", "BoltzTraP2, band interpolation and Boltzmann transport, 2 runs (6 atoms, 8 bands): 5.1 min (5,216 irreducible k-points) and 37 min (14,190 irreducible k-points) on 32 vCPUs.", "Together these used 27 vCPU-hours."]}}